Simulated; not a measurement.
{"formula": "La3Mg7Pt4", "space_group": "C2/m", "property": "optical response and colour of a metal", "method": {"name": "r²SCAN", "program": "dft", "known_error": "In our tests on 21 metals, its reflectance near 633 nm missed the measured one by 4 percentage points in the median, but by 19 to 28 in copper, TiN and AuAl₂, and in an earlier test by 38 in VN."}, "notes": ["The spectrum is that of independent particles, without local fields or spin–orbit coupling. The free electrons' damping isn't calculated, but taken as 0.1 eV. The transitions between bands are smeared by 0.1 eV, and their lifetimes, which would smooth peaks and dips, are left out.", "A reflectance is a flat surface's at normal incidence, and the colour is that of its mirror reflection in daylight. They and ε are means over polarisations. The film is free-standing and has that mean ε, and the sunlight is AM1.5G. The sphere is far smaller than the wavelength, and a value for a range is a mean over photon energy. The dip is the lowest clear local minimum from 390 to 750 nm, and its place is only rough.", "r²SCAN misplaces the f levels of La, so the transitions from or to them are unreliable.", "The lowest plasmon is taken as the first energy at which ε₁ rises through zero with an ε₂ under 2, or under 5 if that zero is sharp. The strongest peak of energy loss can lie far higher. Over 8 eV ε₁ often grazes zero, so the plasmon can be many eV wide, and another zero could have counted. Its energy hasn't been tested against measurement."], "structure": {"cell": {"a": 16.433, "b": 4.325, "c": 10.573, "beta": 123.87}, "sites": [["La", "2a", 0, 0, 0], ["La", "4i", 0.3018, 0, 0.2847], ["Mg", "2c", 0, 0, 0.5], ["Mg", "4i", 0.1687, 0, 0.4303], ["Mg", "4i", 0.321, 0, 0.9893], ["Mg", "4i", 0.4869, 0, 0.704], ["Pt", "4i", 0.1103, 0, 0.8205], ["Pt", "4i", 0.3371, 0, 0.7386]], "relaxed_in": "r²SCAN", "starting_structure": "a calculated one from the Alexandria database"}, "values": {"unscreened_plasma_energy_of_free_electrons_eV": 3.33, "least_unscreened_plasma_energy_over_polarisations_eV": 2.39, "polarisation_of_plasmon_and_onset": "in the direction in which the crystal conducts best", "lowest_plasmon_eV": 12.16, "interband_onset_eV": null, "reflectance_percent": {"450 nm": 50, "550 nm": 59, "633 nm": 64, "650 nm": 65}, "permittivity_at_633_nm": {"ε1": -9.4, "ε2": 15}, "dip_in_reflectance": {"wavelength_nm": 410, "reflectance_percent": 43}, "interband_ε2": {"0.5 eV": 84, "0.75 eV": 50, "1 eV": 38, "1.25 eV": 32, "1.5 eV": 23, "2 eV": 14, "3 eV": 8.4, "5 eV": 4.9}, "plasmonic_quality_−ε1/ε2_at_633_nm": 0.63, "colour_CIELAB": {"L*": 81, "a*": 1, "b*": 9, "C*": 9}, "sunlight_absorbed_by_an_opaque_piece_percent": 36, "daylight_through_a_10_nm_film_percent": 33, "width_of_hyperbolic_range_eV": 0.0, "absorption_of_a_small_sphere_in_water_um2_per_um3": {"400 to 700 nm": 24, "700 to 1350 nm": 4.9}, "mean_interband_ε2_from_800_to_2500_nm": 42}, "ground_state": {"method": "r²SCAN", "program": "dft", "energy_above_hull_meV_per_atom": 36, "magnetic_order": "none"}, "notes_on_the_results": {"notes": ["The free electrons' plasma energy is 3.33 eV (4.2 along b, 3.1 at 56° from a and 2.4 at 22° from c). The plasmon is given for light polarised in the direction in which the crystal conducts best. With the transitions between bands, the lowest plasmon lies at 12.16 eV, where that polarisation's ε₁ rises through zero and ε₂, with the free electrons' part, is 0.91.", "For light polarised in the direction in which the crystal conducts best, the ε₂ of the transitions between bands is already over 1 at 0.3 eV, the lowest energy that is looked at, so no onset is given. A clear window, in which it stays under 1 just above the plasmon, is looked for only where the plasmon lies under 5 eV.", "At 633 nm, depending on the polarisation, the reflectance runs from 62 to 67%, a contrast of 5 points.", "The absorption of a small sphere of it in water has no strong, clear peak between 0.5 and 5 eV, but rises to 101 μm² per μm³ by 5 eV. The sphere's plasmon needs ε₁ near −3.5 and a small ε₂.", "From 3.50 eV to 3.81 eV, ε₁ is negative for one polarisation and positive for another. But to count as hyperbolic it has to be larger in size than ε₂ in both, and no such range is 0.05 eV wide. Within that stretch it comes nearest at 3.64 eV, where ε is −3.6 + 10i at 5° from a and 0.58 + 8.0i nearly perpendicular to the ab plane."]}, "run_times": {"this_property": ["r²SCAN single point with independent-particle optics (14 atoms, 200 k-points, 100-point k-mesh for the optics, 234 bands, k·p interpolation between the k-points): 70 s on 16 vCPUs (AMD EPYC)."]}}